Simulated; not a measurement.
{"formula": "CaMg2SnCl8", "space_group": "P2/m", "property": "refractive index and optical absorption", "method": {"name": "r²SCAN+rVV10 by independent particles, moved to HSE06's gap, without excitons, local fields, phonons or spin–orbit coupling", "program": "dft", "known_error": "In our tests on 54 crystals with direct gaps over 1.2 eV, it missed the refractive index measured below the gap by 3% on average, while Abbe numbers were about a quarter too high, and absorption near the edge was often only half the measured."}, "notes": ["The onsets rest on HSE06's gap, which is too narrow in such halides, and leave out excitons, which lower a real edge and so take back part of that error. In our tests on five, that gap lay from 1.5 eV under the measured edge of absorption to 0.3 above it.", "Coordinates of k are in the reciprocal axes of the conventional cell.", "The remaining notes are on the crystal's structure and ground state.", "The gap of a halide in r²SCAN+rVV10 is typically 25 to 35% too narrow, by our tests."], "caution": "Some of these results are doubtful; see the notes after them.", "structure": {"cell": {"a": 6.029, "b": 7.796, "c": 6.343, "beta": 90.34}, "sites": [["Ca", "1a", 0, 0, 0], ["Mg", "2l", 0.5, 0.2468, 0.5], ["Sn", "1b", 0, 0.5, 0], ["Cl", "2m", 0.2741, 0, 0.6515], ["Cl", "2n", 0.2786, 0.5, 0.6413], ["Cl", "4o", 0.2624, 0.2411, 0.1768]], "relaxed_in": "r²SCAN+rVV10", "starting_structure": "a calculated one from the Alexandria database"}, "values": {"refractive_index_at_long_wavelengths": 1.86, "electronic_permittivity": 3.45, "refractive_index_at_589_nm": 1.91, "refractive_index_at_589_nm_by_polarisation": {"at 40° from c": 1.9, "at 39° from a": 1.91, "along b": 1.92}, "birefringence_at_long_wavelengths": 0.018, "birefringence_at_589_nm": 0.021, "abbe_number": 24, "onset_of_direct_absorption_at_1_per_μm_eV": 4.45, "onset_above_band_gap_eV": 0.13, "onset_of_direct_absorption_at_10_per_μm_eV": 4.52, "direct_absorption_at_589_nm_per_μm": 0, "efficiency_of_an_ideal_solar_cell_0.5_μm_thick_by_direct_absorption_percent": 0.0}, "ground_state": {"method": "r²SCAN+rVV10", "program": "dft", "energy_above_hull_meV_per_atom": 55, "magnetic_order": "none"}, "notes_on_the_results": {"notes": ["Every transition is moved up by 0.57 eV, which makes the least direct gap 4.45 eV, as in HSE06. The band gap in HSE06 is 4.33 eV, and without phonons nothing is absorbed between the two.", "The transition across r²SCAN+rVV10's least direct gap, at the zone-boundary point k = (0.5, 0.5, 0), is allowed: its Kane energy 2|p|²/m is 2.60 eV, as a mean over polarisations.", "Some polarisation reaches 1 per μm at 4.45 eV, and at 4.89 eV all of them do, a spread of 0.44 eV. The first polarisation lies at 33° from c and the last at 31° from a, 88° apart.", "Up to 11 eV, the mean ε₂, smoothed by 0.1 eV, has peaks of 3.0 at 4.8 eV, 2.5 at 5.4 eV, 3.7 at 7.3 eV and 4.0 at 9.6 eV.", "Spin–orbit coupling, which is left out, narrows the least direct gap by 0.13 eV, and may move the onsets by as much."]}, "run_times": {"this_property": ["HSE06 single point with band energies (12 atoms, 3×3×3 k-mesh, bands at 8 k-points): 9 s on 16 vCPUs (AMD EPYC).", "r²SCAN+rVV10 single point with independent-particle optics (12 atoms, 60 k-points, 110 bands, k·p interpolation between the k-points): 76 s on 4 vCPUs (Intel Xeon).", "r²SCAN+rVV10 single point with independent-particle optics (12 atoms, 60 k-points, 1 k-point for the optics, 33 empty bands): 33 s on 4 vCPUs (Intel Xeon).", "Together these used 9.7 vCPU-minutes."]}}